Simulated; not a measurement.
{"formula": "NaVO3", "space_group": "C2/c", "property": "relaxed structure and ground state", "method": {"name": "AM05", "program": "VASP 6.6.1", "in_general": "The crystal is relaxed with density functional theory in VASP, a plane-wave PAW code, using AM05, a GGA functional, with spin. DFT starts from a learned potential's guess (PET-MAD or PET-OMat) where that lies near the starting structure, and from the starting structure too where the guess goes far. A few collinear magnetic orders are tried wherever a moment survives, and the relaxation keeps the starting symmetry unless such an order lowers it. All this is at 0 K, for perfectly ordered crystals, without zero-point energy, spin–orbit coupling, a Hubbard U or long-range dispersion forces. VASP gives the energies, forces and stresses, and our own optimiser moves the atoms and the cell, with the stress corrected for the finite cutoff.", "caveats": ["It was published in Cc, but has C2/c within 0.1 Å."]}, "values": {"volume_Å3_per_atom": 14.65, "density_g_per_cm3": 2.76, "band_gap_eV": 3.28, "least_direct_gap_eV": 3.32, "magnetic_order": "none"}, "structure": {"cell": {"a": 10.75, "b": 9.794, "c": 5.924, "beta": 110.02}, "sites": [["Na", "4e", 0, 0.093, 0.25], ["Na", "4e", 0, 0.7232, 0.25], ["V", "8f", 0.2073, 0.4138, 0.2257], ["O", "8f", 0.1295, 0.0979, 0.6711], ["O", "8f", 0.1406, 0.2616, 0.1765], ["O", "8f", 0.1513, 0.4969, 0.9387]], "relaxed_in": "AM05", "starting_structure": "a measured one from the Crystallography Open Database", "before_relaxation": {"space_group": "Cc", "cell": {"a": 10.494, "b": 9.434, "c": 5.863, "beta": 108.8}, "sites": [["Na", "4a", 0, 0.088, 0], ["Na", "4a", 0, 0.295, 0.5], ["V", "4a", 0.2076, 0.4102, 0.9887], ["V", "4a", 0.2925, 0.0897, 0.5109], ["O", "4a", 0.127, 0.099, 0.414], ["O", "4a", 0.143, 0.252, 0.933], ["O", "4a", 0.147, 0.494, 0.213], ["O", "4a", 0.352, 0.008, 0.292], ["O", "4a", 0.356, 0.247, 0.574], ["O", "4a", 0.373, 0.399, 0.085]]}}, "measured": ["Measured at an unlisted temperature, in space group Cc: a = 10.494 Å, b = 9.434 Å, c = 5.863 Å and β = 108.80° (Ferroelectrics 9, 49, 1975; COD 1536810). The relaxed volume is 6.7% larger. The relaxed crystal is more symmetric than the measured one: its cell's shape differs by strains of up to 2.1%, and its atoms are displaced by up to 0.18 Å."], "notes_on_the_results": {"notes": ["Relaxed NaVO₃: space group C2/c, 20 atoms in the primitive cell, 14.65 Å³ per atom, 2.76 g/cm³", "The crystal began in space group Cc with 20 atoms in the primitive cell, and ended within 0.03 Å of this higher symmetry.", "Neighbours: Na1 has 6 O (2 at 2.38, 2 at 2.41 and 2 at 2.47 Å) [NaO₆ octahedron, angles 82 to 93°]. Na2 has 6 O (2 at 2.38, 2 at 2.46 and 2 at 2.70 Å). V has 4 O at 1.64 to 1.80 Å [VO₄ tetrahedron, uneven bonds]. O1 has 1 V at 1.65 Å and 3 Na (1 at 2.38, 1 at 2.41 and 1 at 2.47 Å). O2 has 1 V at 1.64 Å and 2 Na at 2.38 and 2.46 Å. O3 has 2 V at 1.79 and 1.80 Å (143° apart) and 1 Na at 2.70 Å. The shortest Na–V distance is 3.23 Å, V–V 3.41 Å and Na–Na 3.47 Å.", "DFT ends in this structure both from the starting structure and from a learned potential's guess.", "Elemental O couldn't be calculated in AM05, so there is no formation energy.", "Magnetism: no moments survive from a start with parallel spins.", "Band gap (AM05): 3.28 eV, indirect, from a point near k = (0.14, 0, −0.23) to the zone-boundary point k = (1, 0, 0). The least direct gap is 3.32 eV, at a point near k = (0.14, 0, −0.23). Here k is in the reciprocal axes of the conventional cell."]}, "run_times": {"this_calculation": ["VASP, AM05 single point, 2 runs (20 atoms, 18 k-points, spin-polarised, light settings): 55 to 65 s each on 32 vCPUs (AMD EPYC).", "The learned potential PET-OMat, finite-difference Hessian to precondition DFT's relaxation, 3 runs (20 atoms): 10 to 13 s each on 4 vCPUs (AMD EPYC), summing to 35 s.", "VASP, AM05 relaxation, 3 runs (20 atoms): from 3.2 min (18 k-points, 5 steps) to 6.1 min (12 k-points, 8 steps) on 32 vCPUs, summing to 15 min.", "VASP, AM05 single point with band energies (20 atoms, 36 k-points, bands at 150 k-points): 6.6 min on 32 vCPUs (AMD EPYC).", "Together these used 13 vCPU-hours."]}}